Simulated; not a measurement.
{"formula": "LaP2", "space_group": "P2_1/c", "property": "refractive index and optical absorption", "method": {"name": "r²SCAN by independent particles, moved to HSE06's gap, without excitons, local fields, phonons or spin–orbit coupling", "program": "dft", "known_error": "In our tests on 54 crystals with direct gaps over 1.2 eV, it missed the refractive index measured below the gap by 3% on average, while Abbe numbers were about a quarter too high, and absorption near the edge was often only half the measured."}, "notes": ["Local fields, which are strong in a molecule or a molecular ion, would lower the index most along its bonds, and can halve the birefringence. r²SCAN misplaces the f levels of La, so the transitions from or to them are unreliable.", "Coordinates of k are in the reciprocal axes of the conventional cell."], "caution": "The crystal's structure or ground state is in some doubt; see the notes after the results.", "structure": {"cell": {"a": 4.158, "b": 6.688, "c": 10.311, "beta": 105.61}, "sites": [["La", "4e", 0.0815, 0.1833, 0.3596], ["P", "4e", 0.312, 0.6206, 0.4542], ["P", "4e", 0.4689, 0.1661, 0.6623]], "relaxed_in": "r²SCAN", "starting_structure": "a calculated one from the Alexandria database"}, "values": {"refractive_index_at_long_wavelengths": 3.64, "electronic_permittivity": 13.3, "refractive_index_at_589_nm": 4.22, "refractive_index_at_589_nm_by_polarisation": {"at 33° from c": 3.99, "at 17° from a": 4.13, "along b": 4.54}, "birefringence_at_long_wavelengths": 0.253, "birefringence_at_589_nm": 0.546, "abbe_number": null, "onset_of_direct_absorption_at_1_per_μm_eV": 1.42, "onset_above_band_gap_eV": 1.16, "onset_of_direct_absorption_at_10_per_μm_eV": 1.64, "direct_absorption_at_589_nm_per_μm": 26, "efficiency_of_an_ideal_solar_cell_0.5_μm_thick_by_direct_absorption_percent": 1.2}, "ground_state": {"method": "r²SCAN", "program": "dft", "energy_above_hull_meV_per_atom": 11, "magnetic_order": "none"}, "notes_on_the_results": {"notes": ["Every transition is moved up by 0.30 eV, which makes the least direct gap 1.39 eV, as in HSE06. The band gap in HSE06 is 0.26 eV, and without phonons nothing is absorbed between the two.", "The transition across r²SCAN's least direct gap, at the zone-boundary point k = (0.5, 0, 0), is weak: its Kane energy 2|p|²/m is 0.80 eV, as a mean over polarisations. The first transition at that point whose mean Kane energy is 1 eV or more lies 0.57 eV higher.", "Some polarisation reaches 1 per μm at 1.39 eV, and at 1.52 eV all of them do, a spread of 0.13 eV. The first polarisation lies at 50° from c and the last along b, 90° apart.", "Up to 8 eV, the mean ε₂, smoothed, has a peak of 14 at 4.0 eV.", "Light of 589 nm lies above the direct gap, so the index there is the real part of a complex one, which we haven't tested and which can change fast with the wavelength. The mean index doesn't rise from 656 nm to 486, where it is 4.37 and 4.07, so it has no Abbe number.", "Sunlight (AM1.5G) offers 69.0 mA/cm² above the band gap of 0.26 eV, of which a film 500 nm thick on a mirror, with no reflection at its front, absorbs 32.2 by direct transitions. With only the radiative loss of a perfect absorber with that gap, a film's efficiency would be 1.2%. With so indirect a gap a real film also absorbs with a phonon's help, as silicon does, and could be far more efficient.", "The onsets share the error of HSE06's gap. In our tests on 27 semiconductors to which it gave under 1 eV, HSE06 missed the measured gap by 0.2 eV on average.", "The remaining notes are on the crystal's structure and ground state.", "The crystal lies 11 meV per atom above another structure of this formula, a measured one (COD 1540873) in space group Cc.", "In r²SCAN, a gap as narrow as this crystal's is often half the real one, or less."]}, "run_times": {"this_property": ["HSE06 single point with band energies (12 atoms, 56 k-points, bands at 7 k-points): 39 s on 16 vCPUs (AMD EPYC).", "r²SCAN single point with independent-particle optics, 2 runs (12 atoms, 126 k-points): 36 s (1 k-point for the optics, 66 empty bands) and 13 min (100 empty bands) on 4 vCPUs (AMD EPYC).", "Together these used 66 vCPU-minutes."]}}